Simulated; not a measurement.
{"material": "amorphous W₉₀Si₁₀", "nominal_atomic_percent": {"Si": 10.0, "W": 90.0}, "how_its_cells_were_made": "The learned potential PET-MAD-S 1.6 cooled 6 melts of about 100 atoms (starting temperature 3400 to 3800 K) at 37 to 42 K/ps, with its pressure corrected to DFT's, to 45% of their starting temperature, and then to 300 K in a few ps. VASP, in r²SCAN at one k-point, without spin, then relaxed each glass's atoms and volume at 0 K. So fast a quench leaves more disorder than a real glass has, and the composition may really crystallise or unmix.", "cell": "Number 1 of 6. One cell's values scatter about the glass's.", "atoms_in_the_cell": {"Si": 10, "W": 90}, "structure": {"method": "A learned potential's quench, relaxed in r²SCAN by VASP.", "cubic_cell_side_angstrom": 11.707, "positions_angstrom": {"Si": [[3.31, 3.33, 7.27], [2.35, 5.79, 6.43], [7.66, 9.96, 6.94], [8.77, 9.17, 4.95], [6.33, 7.46, 6.84], [3.58, 6.74, 10.74], [2.83, 11.65, 3.0], [11.32, 11.47, 8.45], [5.64, 2.1, 9.69], [9.18, 0.98, 8.95]], "W": [[7.35, 3.59, 0.35], [10.6, 10.69, 3.69], [11.07, 2.62, 6.12], [6.1, 9.24, 5.05], [4.27, 2.13, 2.82], [9.92, 1.36, 2.01], [9.23, 10.33, 9.8], [2.44, 10.62, 8.24], [11.3, 2.32, 9.24], [11.63, 5.49, 5.52], [0.07, 4.77, 10.3], [5.38, 11.58, 3.78], [2.42, 2.47, 9.71], [4.05, 7.6, 5.56], [7.97, 11.21, 3.66], [3.81, 1.61, 5.35], [0.43, 10.6, 6.22], [6.88, 0.12, 8.66], [4.21, 0.87, 7.82], [8.04, 3.12, 9.51], [4.34, 0.07, 10.33], [8.65, 10.86, 1.0], [2.6, 5.18, 9.06], [6.38, 10.02, 10.71], [9.94, 4.13, 0.64], [6.42, 0.27, 6.1], [0.53, 9.1, 9.2], [10.38, 6.71, 0.42], [5.07, 11.36, 1.2], [10.13, 7.38, 9.58], [7.29, 0.87, 11.29], [7.81, 6.29, 1.49], [1.49, 1.25, 7.24], [7.03, 1.58, 2.12], [9.46, 8.63, 2.35], [8.48, 3.91, 2.88], [5.96, 4.33, 2.72], [11.06, 3.43, 3.36], [5.12, 8.34, 0.55], [2.74, 4.44, 11.6], [3.51, 10.63, 5.73], [9.28, 6.84, 6.45], [11.01, 9.44, 11.65], [10.39, 0.63, 11.13], [6.49, 2.49, 4.64], [7.81, 8.32, 8.75], [8.02, 5.77, 10.55], [3.51, 9.3, 10.35], [2.0, 6.61, 3.9], [8.39, 2.46, 7.01], [0.4, 6.62, 8.11], [4.73, 5.57, 7.48], [2.75, 1.1, 0.58], [2.43, 9.93, 0.9], [2.88, 7.14, 1.44], [9.12, 1.69, 4.52], [1.12, 7.17, 11.01], [4.19, 4.52, 4.98], [7.91, 6.93, 4.02], [3.35, 4.6, 2.41], [1.54, 2.31, 2.55], [0.89, 3.93, 7.65], [5.7, 7.3, 9.63], [5.36, 4.52, 9.87], [0.37, 8.15, 2.03], [10.32, 6.04, 3.11], [10.04, 4.65, 8.03], [7.49, 5.43, 8.0], [5.15, 6.84, 3.16], [1.23, 11.7, 10.43], [11.08, 8.11, 4.76], [4.9, 2.61, 0.34], [0.33, 11.48, 1.62], [5.84, 3.01, 7.31], [9.15, 4.44, 5.4], [1.59, 9.61, 3.87], [6.8, 9.15, 2.38], [0.4, 2.55, 0.22], [5.21, 9.77, 7.91], [0.72, 5.12, 1.66], [3.2, 7.74, 8.22], [6.68, 5.12, 5.45], [5.33, 5.64, 0.5], [1.78, 3.54, 5.01], [0.69, 0.78, 4.5], [10.15, 9.14, 7.4], [4.09, 9.27, 3.08], [1.4, 8.23, 6.36], [8.24, 8.37, 11.5], [9.44, 11.63, 6.45]]}}, "density": {"method": "The volume that VASP's r²SCAN gave after the learned potential's quench.", "known_error": "Against 31 measured amorphous metals it was 3% high on average, and its root-mean-square error in a change was 9%.", "g_per_cm3": 17.4}, "resistivity": {"method": "Calculated by the Kubo–Greenwood formula, in r²SCAN without spin, by our plane-wave PAW DFT code, at 500 eV on a shifted 3×3×3 mesh. The formula's delta function is broadened to a half-width of 0.1 eV at 1/e of its height. The conductivity is averaged over the axes. The structure is VASP's relaxed one, with no thermal motion, so the temperature enters only by the Fermi function. Spin–orbit coupling, localisation beyond the cell, and a real sample's impurities, voids and surfaces are left out.", "known_error": "It narrowly missed our bar on 93 measured amorphous metals with under 40% of Mn, Fe and Co. It was about 10% low on average, and the root-mean-square error of the logarithm was 26% (32% among films), against 53% for one constant. By a split made afterwards, the 71 that are based on transition metals give 21% against 28%, with 83% of clearly different pairs in the right order, where our bar is 85%. All ten that measure over 300 µΩ cm came out at 0.4 to 0.7 of that. Only one of the 93 held nitrogen, and none was a boride or phosphide of an early transition metal.", "cautions": ["Some of these results are doubtful; see the notes after them."], "at_300_k_microohm_cm": 165.0, "at_other_broadenings_microohm_cm": {"0.05 eV": 176.0, "0.2 eV": 150.0, "0.4 eV": 142.0}, "notes_on_the_results": {"cautions": ["In this cell, Bragg reflections are stronger than in most of our glasses, and such partial order can lower the resistivity.", "Among the checked alloys that were calculated at 100 to 200 µΩ cm, one constant did as well as this method (22%), so a small difference from another such alloy may not be real."]}}, "density_of_states": {"method": "Our sums over the same levels, in r²SCAN without spin, by our plane-wave PAW DFT code, each broadened by exp(−x²/s²) with s = 0.15 eV, and counting both spins.", "known_error": "It wasn't checked against measurements. A measured Sommerfeld coefficient is larger than the bare one, by the electrons' coupling to vibrations and spins.", "at_the_fermi_level_per_ev_and_atom": 0.6}, "run_times": ["r²SCAN ground state and Kubo–Greenwood sums in our DFT code (100 atoms): 264 s on 16 vCPUs (AMD EPYC)."]}